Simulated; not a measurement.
{"formula": "CoRuZnSn", "space_group": "F-43m", "property": "magnetic ordering temperature, exchange couplings and magnons", "method": {"name": "r²SCAN linear response, with a classical Monte Carlo", "program": "The DFT code and UppASD 6.0.2"}, "notes": ["The spins are turned slightly, with all the electrons free to relax, and the energy is mapped on E = −Σ J e·e over pairs of unit vectors, so a positive J favours parallel spins.", "The Curie–Weiss temperature is much rougher than an ordering temperature, and can have the wrong sign where couplings compete.", "A coupling's neighbours are the number of such pairs that an atom of its first site has, on average.", "The values leave out spin–orbit coupling.", "The remaining notes are on the crystal's structure and ground state.", "r²SCAN puts the magnetic metals Cr, Fe and Co too low in energy beside many of their compounds, so one that has been made can seem unstable, most of all where that element is among its competing phases."], "caution": "Some of these results are doubtful; see the notes after them.", "structure": {"cell": {"a": 6.116}, "sites": [["Co", "4a", 0, 0, 0], ["Ru", "4b", 0.5, 0.5, 0.5], ["Zn", "4c", 0.25, 0.25, 0.25], ["Sn", "4d", 0.75, 0.75, 0.75]], "relaxed_in": "r²SCAN", "starting_structure": "a calculated one from the Open Quantum Materials Database"}, "values": {"neel_temperature_K": 360, "mean_field_temperature_K": 468, "curie_weiss_temperature_K": -440, "model_keeps_the_order": true, "magnon_bandwidth_meV": 331, "fastest_magnon_speed_km_per_s": 190, "mean_spins_with_what_they_induce_μB": {"Co": 0.75}, "chief_couplings": [{"pair": "Co–Co", "distance_Å": 4.32, "neighbours": 6, "spins": "opposed", "J_meV": -1.0}, {"pair": "Co–Co", "distance_Å": 4.32, "neighbours": 6, "spins": "parallel", "J_meV": -0.2}, {"pair": "Co–Co", "distance_Å": 6.12, "neighbours": 6, "spins": "opposed", "J_meV": -18.8}, {"pair": "Co–Co", "distance_Å": 7.49, "neighbours": 6, "spins": "parallel", "J_meV": 0.46}, {"pair": "Co–Co", "distance_Å": 7.49, "neighbours": 6, "spins": "parallel", "J_meV": -0.28}, {"pair": "Co–Co", "distance_Å": 7.49, "neighbours": 12, "spins": "opposed", "J_meV": 0.26}, {"pair": "Co–Co", "distance_Å": 8.65, "neighbours": 6, "spins": "parallel", "J_meV": 0.8}, {"pair": "Co–Co", "distance_Å": 8.65, "neighbours": 6, "spins": "parallel", "J_meV": -0.1}, {"pair": "Co–Co", "distance_Å": 9.67, "neighbours": 12, "spins": "opposed", "J_meV": 0.32}, {"pair": "Co–Co", "distance_Å": 9.67, "neighbours": 12, "spins": "parallel", "J_meV": 0.15}, {"pair": "Co–Co", "distance_Å": 11.44, "neighbours": 48, "spins": "half opposed", "J_meV": {"from": -0.25, "to": -0.03}}]}, "ground_state": {"method": "r²SCAN", "program": "dft", "energy_above_hull_meV_per_atom": 127, "magnetic_order": "antiferromagnetic"}, "notes_on_the_results": {"notes": ["In this calculation it is a metal.", "All of one atom's couplings add up to: Co +121 meV. In such a sum each counts as positive where it favours this order. The model fades them out between 12 and 24 Å, and each sum is of the faded ones, though the chief couplings are given whole. In the model, parallel spins lie 117 meV per spin above this order, with the structure held.", "In the model this order is stable against every small turn, so no spiral, canting or other order lies lower.", "Moments this small change their size as they turn, which the model leaves out, so the temperatures may be wrong by a factor of two or more.", "The magnons are from linear spin-wave theory without anisotropy. The higher magnons would be broadened by the electrons' spin flips. The model holds these small moments at a fixed size, so its magnons may be far off.", "The response is on a k-mesh of 864 points, with a smearing of 0.1 eV.", "A metal's distant couplings converge slowly. In our test on 142 metals of up to 16 atoms, by the force theorem, a k-mesh 1.5 times as fine, with the couplings faded out by 36 Å, changed the mean-field temperature by a median 1%. It changed those stiffnesses and magnon speeds that we would give as values by a median 3%, and one in ten by over 14%, and it reversed the order's stability against small turns in 9 of the metals.", "The remaining notes are on the crystal's structure and ground state.", "Only some starts reach its moments, and DFT often gives such a metal moments that the real one lacks, so this one's may not be real."]}, "run_times": {"this_property": ["r²SCAN single point (8 atoms, 196 k-points, spin-polarised, light settings): 8 s on 4 vCPUs (AMD EPYC).", "r²SCAN single point with exchange couplings (8 atoms, 864 k-points, spin-polarised): 4.7 min on 8 vCPUs (Intel Xeon).", "UppASD, classical Heisenberg Monte Carlo temperature scan with the model's ground state and spin waves (2 spins and 958 couplings per cell, supercells of some thousands of spins): 7.7 min on 2 vCPUs (AMD EPYC).", "Together these used 53 vCPU-minutes."]}}